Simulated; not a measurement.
{"formula": "Ti3Pt4Zn2", "space_group": "C2/m", "property": "Bader charges", "method": {"name": "r²SCAN, with Bader's analysis of the density", "program": "our DFT code", "known_error": "In our tests on over 100 crystals, our DFT code's and VASP's mean charges of an element differed by 0.01 e in the median, and by about 0.3 e at most, in perchlorates, where our DFT code's match a calculation with all the electrons."}, "notes": ["Sites are numbered by element in the order of the structure's list, and are given only where an element's atoms differ by 0.05 e or more.", "A Bader charge is not an oxidation state: in a salt it's usually smaller, and in an alloy it also counts how the atoms share the space.", "Our own script averages the atoms' charges, and gives any maximum of the density on a bond between two like atoms of a non-metal or metalloid to those atoms.", "Electrons between the atoms, as in an electride, count as an atom's unless the density has a maximum there.", "The values leave out spin–orbit coupling."], "values": {"mean_charges_e": {"Ti": 1.6, "Pt": -1.31, "Zn": 0.22}, "charges_of_unlike_sites_e": {"Ti1": 1.66, "Ti2": 1.57, "Pt1": -1.4, "Pt2": -1.22}, "mean_basin_volumes_Å3": {"Ti": 9.5, "Pt": 21.4, "Zn": 13.3}}, "structure": {"cell": {"a": 7.733, "b": 4.518, "c": 8.241, "beta": 102.09}, "sites": [["Ti", "2a", 0, 0, 0], ["Ti", "4i", 0.3635, 0, 0.2474], ["Pt", "4i", 0.0371, 0, 0.3186], ["Pt", "4i", 0.3151, 0, 0.9229], ["Zn", "4i", 0.2762, 0, 0.5901]], "relaxed_in": "r²SCAN", "starting_structure": "a calculated one from the Alexandria database"}, "ground_state": {"method": "r²SCAN", "program": "our DFT code", "energy_above_hull_meV_per_atom": 83, "magnetic_order": "none"}, "run_times": {"this_property": ["Our DFT code, r²SCAN single point with Bader charges (9 atoms, 605 k-points): 20 s on 16 vCPUs (Intel Xeon)."]}}